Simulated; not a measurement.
{"formula": "Ag6MgF12", "space_group": "R-3", "property": "magnetocrystalline anisotropy and orbital moments", "method": {"name": "r²SCAN with spin–orbit coupling, by second variation with a local stand-in for r²SCAN's exchange–correlation kernel in the spins' response", "program": "dft", "known_error": "On 20 ferromagnetic metals in our tests, given their measured structures and orders, it had the measured easy direction for 15 and the anisotropy constant within a factor of two for 10, but another order can reverse its sign."}, "notes": ["These values belong to the calculated collinear order, which may well not be the real one, and another order would have others.", "The finest k-mesh has 1,280 points, with 150 empty bands and a smearing of 0.1 eV.", "An element's sites are numbered as they come in the structure.", "The remaining notes are on the crystal's structure and ground state.", "Without a U, r²SCAN can turn an insulating oxide or halide with moments into a metal.", "r²SCAN can give a metal moments that are too large, or that the real one lacks, and can choose the wrong order."], "structure": {"cell": {"a": 10.106, "c": 9.085}, "sites": [["Ag", "18f", 0.0547, 0.2565, 0.6573], ["Mg", "3a", 0, 0, 0], ["F", "18f", 0.0199, 0.2389, 0.4095], ["F", "18f", 0.0426, 0.1836, 0.8829]], "relaxed_in": "r²SCAN", "starting_structure": "a calculated one from the Alexandria database"}, "values": {"anisotropy_constant_MJ_per_m3": null}, "ground_state": {"method": "r²SCAN", "program": "dft", "energy_above_hull_meV_per_atom": 25, "magnetic_order": "ferromagnetic"}, "notes_on_the_results": {"notes": ["None of the figures below is given as a value, since it is an oxide or a halide that comes out as a metal, which is often false and then spoils the anisotropy.", "Spin–orbit coupling is added to the collinear state by second variation. In r²SCAN the spin moments within atomic spheres are Ag 0.42, F1 0.17, F2 0.07 μB. The net spin moment gives μ₀M = 0.17 T.", "The easy axis comes out as c. Spins at right angles to it, along a, cost 0.57 meV per magnetic atom more, so K = 2.03 MJ/m³, to within about 0.01 from the k-points and their smearing.", "Orbital moments within atomic spheres, in second variation, with the spins along c and then along a, and positive where parallel to the atom's spin: Ag 0.064 and 0.103; F1 −0.006 and −0.007; F2 0.000 and −0.004 μB."]}, "run_times": {"this_property": ["r²SCAN single point with force-theorem magnetic anisotropy, 2 runs (19 atoms, 160 k-points, spin-polarised): 55 s and 3.0 min (1,280-point k-mesh for the non-self-consistent bands) on 16 vCPUs (AMD EPYC).", "pymatgen, Ewald sums of magnetic dipoles: 1 s on 4 vCPUs (AMD EPYC).", "Together these used 62 vCPU-minutes."]}}